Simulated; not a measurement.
{"material": "amorphous Zn₇₁Ge₁₅W₁₄ oxide", "nominal_atomic_percent": {"Ge": 6.17, "O": 58.85, "W": 5.76, "Zn": 29.22}, "how_its_cells_were_made": "The learned potential PET-MAD-S 1.6 cooled 6 melts of about 100 atoms (starting temperature 2200 to 2800 K) at 51 to 150 K/ps, with its pressure corrected to DFT's, to 45% of their starting temperature, and then to 300 K in a few ps. VASP, in r²SCAN+rVV10 without spin, then relaxed each glass's atoms and volume at 0 K. Springs kept the hot anions from pairing. So fast a quench leaves more disorder than a real glass has, and the composition may really crystallise or unmix.", "cell": "Number 3 of 6. One cell's values scatter about the glass's.", "atoms_in_the_cell": {"Ge": 7, "O": 58, "W": 5, "Zn": 29}, "structure": {"method": "A learned potential's quench, last relaxed in r²SCAN+rVV10 by our DFT code.", "cubic_cell_side_angstrom": 10.641, "positions_angstrom": {"Ge": [[8.66, 5.66, 3.19], [1.15, 2.03, 4.2], [7.1, 5.72, 8.3], [4.47, 10.28, 9.95], [0.86, 3.09, 7.07], [0.54, 4.51, 1.34], [9.9, 10.47, 8.97]], "O": [[4.14, 8.59, 9.87], [6.52, 6.82, 9.54], [5.21, 3.38, 5.1], [3.0, 6.08, 5.46], [5.33, 0.57, 5.47], [9.68, 3.66, 0.97], [8.93, 6.55, 0.03], [3.49, 3.33, 9.44], [0.52, 10.61, 2.06], [8.55, 7.09, 4.16], [10.33, 8.26, 1.49], [0.21, 5.89, 5.64], [0.77, 0.54, 5.05], [6.57, 2.51, 7.87], [6.39, 8.78, 4.26], [7.95, 6.22, 6.85], [9.02, 9.95, 3.7], [9.76, 3.1, 6.78], [1.94, 4.57, 2.54], [0.92, 8.32, 4.47], [1.45, 3.01, 0.61], [8.47, 8.69, 6.07], [1.32, 8.52, 10.09], [2.88, 6.53, 8.37], [8.56, 0.89, 8.61], [3.08, 0.45, 10.63], [0.36, 0.76, 9.99], [1.17, 4.44, 8.06], [0.89, 5.82, 0.12], [1.69, 1.69, 7.67], [5.94, 0.25, 2.63], [5.28, 7.58, 1.81], [5.47, 5.18, 7.76], [5.78, 8.14, 6.79], [7.71, 8.79, 1.59], [9.37, 9.05, 9.86], [10.33, 5.66, 2.62], [6.15, 6.12, 4.88], [10.5, 10.04, 7.38], [3.41, 9.41, 3.95], [3.92, 5.72, 0.16], [8.07, 1.26, 5.28], [8.66, 0.69, 1.28], [7.39, 5.44, 1.97], [2.7, 1.77, 3.39], [1.53, 3.31, 5.39], [4.56, 5.0, 2.86], [10.55, 6.96, 8.37], [4.92, 0.21, 8.34], [2.54, 7.22, 2.34], [8.37, 4.36, 4.38], [4.74, 2.46, 1.49], [10.5, 2.52, 3.18], [2.84, 9.17, 6.86], [7.1, 2.62, 2.82], [5.98, 0.24, 0.06], [7.06, 2.64, 0.06], [8.15, 4.54, 9.03]], "W": [[6.31, 1.71, 1.44], [9.18, 9.7, 1.96], [10.42, 7.35, 10.06], [6.97, 7.65, 5.53], [3.99, 6.32, 1.83]], "Zn": [[8.75, 2.47, 3.93], [4.26, 1.75, 4.45], [1.55, 6.1, 7.05], [2.96, 3.0, 1.81], [4.69, 9.86, 6.68], [1.62, 10.62, 6.77], [2.17, 1.94, 9.62], [8.5, 2.81, 8.26], [4.66, 6.81, 9.06], [6.25, 4.35, 3.69], [1.63, 5.15, 4.39], [8.06, 4.4, 0.34], [2.54, 8.41, 8.62], [2.42, 4.94, 9.54], [10.38, 1.79, 1.08], [7.14, 7.19, 0.73], [5.06, 3.35, 8.58], [1.5, 10.09, 0.5], [10.04, 7.7, 5.46], [6.43, 2.13, 6.05], [6.94, 0.03, 4.29], [9.37, 10.54, 5.84], [6.7, 0.83, 8.92], [0.68, 7.35, 2.84], [4.67, 5.18, 5.9], [1.61, 9.96, 3.54], [9.25, 4.91, 6.11], [4.96, 9.23, 2.9], [2.83, 8.0, 5.15]]}}, "density": {"method": "The volume that VASP's r²SCAN+rVV10 gave after the learned potential's quench.", "known_error": "It was 4% from the measured density (root mean square) in 45 oxide glasses and dense films.", "g_per_cm3": 5.86}, "thermal_conductivity": {"method": "Calculated by the harmonic theory of Allen and Feldman, in r²SCAN+rVV10 without spin, by our plane-wave PAW DFT code. That relaxed the cell's atoms again at its volume, to 0.003 eV/Å, and found its force constants by perturbation theory, at 500 eV and Γ. They were interpolated to 4×4×4 wavevectors, with the long-ranged forces of the Born charges. A mode's diffusivity sums its couplings to the others by the heat flux, and we gave that sum's delta function a Gaussian's standard deviation of 0.99 meV, which is four spacings of the lower half of the modes. The modes have Bose–Einstein statistics, and the structure is frozen at every temperature. Anharmonicity, the long free paths of sound waves, any electrons' heat and a film's interfaces are left out.", "known_error": "It usually reads low, and it failed its check on films. For about 55 bulk oxide glasses at room temperature, it gave a median 0.8 of the measured value, and 0.65 to 1.1 for eight in ten. About a quarter of those were measured as diffusivities, which we multiplied by our own heat capacities. For 19 oxide and nitride films the median was 0.8 too, but that range was 0.5 to 1.6, and it predicted the changes between one laboratory's films no better than assuming none. In–Zn and In–Ga–Zn oxides read 0.45 to 0.75, and no oxide of Hf or Zr could be checked. Other temperatures are nearly unchecked, and the cold values can be much lower still, as Si₃N₄'s was at 100 K.", "at_300_k_w_per_m_k": 0.704, "along_x_y_and_z_at_300_k_w_per_m_k": [0.719, 0.729, 0.662], "by_temperature_w_per_m_k": {"100 K": 0.428, "150 K": 0.545, "200 K": 0.62, "250 K": 0.669, "300 K": 0.704, "400 K": 0.746, "500 K": 0.769, "600 K": 0.783}}, "dielectric_response": {"method": "Perturbation theory in r²SCAN+rVV10 by our DFT code, on a shifted 2×2×2 mesh, with the ions' part from the harmonic modes at Γ. One soft mode can dominate that part in a cell.", "known_error": "These weren't themselves checked against measurements. In 356 oxide cells both constants were a median 2% above those of a method in VASP, whose static constant erred by about 25% against measured oxides. That one was 1.6 to 1.8 times too high for five of nine films with much La or Zr, and only 0.4 to 0.6 of the four highest measured constants, those of Nb₂O₅, SrTa₂O₆, LaLuO₃ and a bismuth borate.", "electronic_dielectric_constant": 3.95, "static_dielectric_constant": 14.1, "mean_born_charges_e": {"Ge": 3.38, "O": -1.99, "W": 5.48, "Zn": 2.22}}, "notes_on_the_results": {"remarks": ["1 of the 6 melts showed Bragg peaks at first, and ended amorphous only when cooled again, faster."]}, "run_times": ["r²SCAN+rVV10 relaxation, perturbation theory with a field and Allen–Feldman sums in our DFT code (99 atoms): 664 s on 16 vCPUs (AMD EPYC)."]}